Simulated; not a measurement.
{"material": "amorphous B₀.₉Y₀.₁O₀.₉₁N₀.₃₉ on GaN", "family": "amorphous insulators on GaN and silicon carbide", "design": {"channel": "GaN", "host": "B", "guest": "Y", "share": 0.1, "nitrogen": 0.3}, "what": "one periodic stack of amorphous B₀.₉Y₀.₁O₀.₉₁N₀.₃₉ and GaN(0001), with two interfaces", "formula": "Ga120Y6B54H18N146O60", "method": "Quenched from the melt with the learned potential PET-MAD, and partly relaxed in r²SCAN with the channel's inner planes held. The barriers use this stack's line-up, HSE06 edges for the channel, and dielectric-dependent PBE0 edges for the vibrating glass. The channel is two mirrored halves, whose backs are capped with hydrogen and face each other across a gap.", "check_against_measurements": {"summary": "Barriers for holes were compared with 18 photoemission values from three groups, mostly of simple oxides on GaN. A change of insulator within one group's values was 0.63 eV off, against 1.03 eV for predicting no change, but among the metal oxides alone it was hardly better than predicting no change. Barriers for electrons failed the same check (1.6 eV off, no better than no change), and oxynitrides, the interface's own dipole and the other properties are unchecked.", "properties": {"barrier for holes": {"bar": "missed, with an error in a change of 0.63 eV, where 0.5 was allowed and predicting no change gives 1.03", "least_change_taken_as_resolved": "0.65 eV"}}, "failed": {"barrier for electrons": "an error in a change of 1.63 eV, against a bar of 0.50 and 1.60 for predicting no change"}}, "known_limit": "Against 12 measured cases on GaN and SiC, ten of this method's conduction edges were within about 0.8 eV, as often high as low. MgO's was about 3 eV too low, and that of an oxide of Al and Ti 1.5 eV too high. So a change in the barrier for electrons between insulators was no better than predicting none.", "caveats": ["By our own rule, a cell is partly crystallised if its cations' strongest Bragg peak is over half a perfect crystal's. Glassy ones have 0.15 to 0.4 of it, and some lie between.", "The hybrid's gaps of these glasses can miss those of real films by about 2 eV either way. Silica's is 9.9 eV against a measured 8.9 (Afanas'ev and Stesmans, 2000), and MgO's barriers on GaN are 2.3 eV for holes and 0.1 for electrons, against a measured 1.2 and 2.8 (Supardan and colleagues, 2019)."], "quench_ps": 14.1, "partly_crystallised": false, "strongest_bragg_peak_of_the_cations": 0.132, "barriers_ev": {"electrons": 2.082, "holes": 1.809}, "r2scan_gap_at_one_k_point_ev": 1.094, "largest_force_left_ev_angstrom": 0.121, "structure_from_learned_potential": {"lattice_angstrom": [[9.567, 5.524, 0.0], [-9.567, 5.524, 0.0], [0.0, 0.0, 47.206]], "sites_fractional": [["Ga", 0.9992, 0.4964, 0.593], ["Ga", 0.1699, 0.8286, 0.5906], ["Ga", 0.016, 0.0076, 0.5991], ["Ga", 0.17, 0.3377, 0.5952], ["Ga", 0.3307, 0.6639, 0.596], ["Ga", 0.3412, 0.1662, 0.5909], ["Ga", 0.503, 0.5009, 0.5938], ["Ga", 0.6668, 0.8267, 0.594], ["Ga", 0.4998, 0.9946, 0.5938], ["Ga", 0.67, 0.3333, 0.5958], ["Ga", 0.8336, 0.6607, 0.5917], ["Ga", 0.8425, 0.1669, 0.5953], ["N", 0.1658, 0.6616, 0.5787], ["N", 0.3361, 0.9962, 0.579], ["N", 0.1716, 0.1701, 0.5817], ["N", 0.3357, 0.5007, 0.5809], ["N", 0.4992, 0.8281, 0.5808], ["N", 0.5062, 0.3355, 0.5803], ["N", 0.6707, 0.664, 0.5793], ["N", 0.8404, 0.9964, 0.5832], ["N", 0.6704, 0.1644, 0.583], ["N", 0.8339, 0.4951, 0.5797], ["N", 0.0019, 0.8359, 0.5824], ["N", 0.001, 0.3308, 0.5795], ["Ga", 0.1668, 0.6651, 0.5385], ["Ga", 0.3342, 0.9994, 0.5383], ["Ga", 0.166, 0.1672, 0.5399], ["Ga", 0.3331, 0.5003, 0.5398], ["Ga", 0.499, 0.8316, 0.5397], ["Ga", 0.5018, 0.3348, 0.5392], ["Ga", 0.6666, 0.6663, 0.5387], ["Ga", 0.8349, 0.9994, 0.5407], ["Ga", 0.6678, 0.1668, 0.5403], ["Ga", 0.8336, 0.4987, 0.5389], ["Ga", 0.9998, 0.8349, 0.5398], ["Ga", 0.0002, 0.333, 0.5391], ["N", 0.0, 0.5, 0.5258], ["N", 0.1667, 0.8333, 0.5258], ["N", 0.0, 0.0, 0.5258], ["N", 0.1667, 0.3333, 0.5258], ["N", 0.3333, 0.6667, 0.5258], ["N", 0.3333, 0.1667, 0.5258], ["N", 0.5, 0.5, 0.5258], ["N", 0.6667, 0.8333, 0.5258], ["N", 0.5, 0.0, 0.5258], ["N", 0.6667, 0.3333, 0.5258], ["N", 0.8333, 0.6667, 0.5258], ["N", 0.8333, 0.1667, 0.5258], ["Ga", 0.0, 0.5, 0.4843], ["Ga", 0.1667, 0.8333, 0.4843], ["Ga", 0.0, 0.0, 0.4843], ["Ga", 0.1667, 0.3333, 0.4843], ["Ga", 0.3333, 0.6667, 0.4843], ["Ga", 0.3333, 0.1667, 0.4843], ["Ga", 0.5, 0.5, 0.4843], ["Ga", 0.6667, 0.8333, 0.4843], ["Ga", 0.5, 0.0, 0.4843], ["Ga", 0.6667, 0.3333, 0.4843], ["Ga", 0.8333, 0.6667, 0.4843], ["Ga", 0.8333, 0.1667, 0.4843], ["N", 0.1667, 0.6667, 0.4708], ["N", 0.3333, 1.0, 0.4708], ["N", 0.1667, 0.1667, 0.4708], ["N", 0.3333, 0.5, 0.4708], ["N", 0.5, 0.8333, 0.4708], ["N", 0.5, 0.3333, 0.4708], ["N", 0.6667, 0.6667, 0.4708], ["N", 0.8333, 1.0, 0.4708], ["N", 0.6667, 0.1667, 0.4708], ["N", 0.8333, 0.5, 0.4708], ["N", 0.0, 0.8333, 0.4708], ["N", 1.0, 0.3333, 0.4708], ["Ga", 0.1667, 0.6667, 0.4293], ["Ga", 0.3333, 1.0, 0.4293], ["Ga", 0.1667, 0.1667, 0.4293], ["Ga", 0.3333, 0.5, 0.4293], ["Ga", 0.5, 0.8333, 0.4293], ["Ga", 0.5, 0.3333, 0.4293], ["Ga", 0.6667, 0.6667, 0.4293], ["Ga", 0.8333, 1.0, 0.4293], ["Ga", 0.6667, 0.1667, 0.4293], ["Ga", 0.8333, 0.5, 0.4293], ["Ga", 0.0, 0.8333, 0.4293], ["Ga", 1.0, 0.3333, 0.4293], ["N", 0.0, 0.5, 0.4158], ["N", 0.1667, 0.8333, 0.4158], ["N", 0.0, 0.0, 0.4158], ["N", 0.1667, 0.3333, 0.4158], ["N", 0.3333, 0.6667, 0.4158], ["N", 0.3333, 0.1667, 0.4158], ["N", 0.5, 0.5, 0.4158], ["N", 0.6667, 0.8333, 0.4158], ["N", 0.5, 0.0, 0.4158], ["N", 0.6667, 0.3333, 0.4158], ["N", 0.8333, 0.6667, 0.4158], ["N", 0.8333, 0.1667, 0.4158], ["Ga", 0.0, 0.5, 0.3743], ["Ga", 0.1667, 0.8333, 0.3743], ["Ga", 0.0, 0.0, 0.3743], ["Ga", 0.1667, 0.3333, 0.3743], ["Ga", 0.3333, 0.6667, 0.3743], ["Ga", 0.3333, 0.1667, 0.3743], ["Ga", 0.5, 0.5, 0.3743], ["Ga", 0.6667, 0.8333, 0.3743], ["Ga", 0.5, 0.0, 0.3743], ["Ga", 0.6667, 0.3333, 0.3743], ["Ga", 0.8333, 0.6667, 0.3743], ["Ga", 0.8333, 0.1667, 0.3743], ["N", 0.1667, 0.6667, 0.3607], ["N", 0.3333, 1.0, 0.3607], ["N", 0.1667, 0.1667, 0.3607], ["N", 0.3333, 0.5, 0.3607], ["N", 0.5, 0.8333, 0.3607], ["N", 0.5, 0.3333, 0.3607], ["N", 0.6667, 0.6667, 0.3607], ["N", 0.8333, 1.0, 0.3607], ["N", 0.6667, 0.1667, 0.3607], ["N", 0.8333, 0.5, 0.3607], ["N", 0.0, 0.8333, 0.3607], ["N", 1.0, 0.3333, 0.3607], ["H", 0.3333, 1.0, 0.3391], ["H", 0.1667, 0.1667, 0.3391], ["H", 0.3333, 0.5, 0.3391], ["H", 0.5, 0.8333, 0.3391], ["H", 0.6667, 0.6667, 0.3391], ["H", 0.6667, 0.1667, 0.3391], ["H", 0.8333, 0.5, 0.3391], ["H", 0.0, 0.8333, 0.3391], ["H", 1.0, 0.3333, 0.3391], ["Ga", 0.9978, 0.5022, 0.9983], ["Ga", 0.1649, 0.8297, 0.0004], ["Ga", 0.9849, 0.9901, 0.997], ["Ga", 0.1602, 0.3305, 0.0025], ["Ga", 0.3296, 0.6636, 0.0014], ["Ga", 0.3252, 0.1612, 0.0017], ["Ga", 0.4872, 0.4915, 0.0012], ["Ga", 0.663, 0.8303, 0.999], ["Ga", 0.4965, 0.9981, 0.0002], ["Ga", 0.6595, 0.3296, 0.0005], ["Ga", 0.8283, 0.6615, 0.0064], ["Ga", 0.8288, 0.1642, 0.9989], ["N", 0.1618, 0.664, 0.014], ["N", 0.3289, 0.9979, 0.015], ["N", 0.1548, 0.1554, 0.0127], ["N", 0.3277, 0.498, 0.0157], ["N", 0.4989, 0.832, 0.0131], ["N", 0.4925, 0.3271, 0.0141], ["N", 0.6592, 0.6594, 0.0133], ["N", 0.8272, 0.9972, 0.0135], ["N", 0.6617, 0.1654, 0.0135], ["N", 0.8286, 0.4948, 0.014], ["N", 0.9961, 0.8298, 0.0129], ["N", 0.9933, 0.3345, 0.0132], ["Ga", 0.1659, 0.6661, 0.055], ["Ga", 0.3335, 0.9999, 0.0555], ["Ga", 0.1647, 0.1644, 0.0546], ["Ga", 0.3326, 0.5001, 0.0559], ["Ga", 0.5003, 0.8336, 0.0547], ["Ga", 0.4992, 0.3323, 0.0553], ["Ga", 0.6643, 0.6661, 0.0555], ["Ga", 0.833, 0.0001, 0.0544], ["Ga", 0.6662, 0.1662, 0.0547], ["Ga", 0.8334, 0.4979, 0.0556], ["Ga", 0.0016, 0.8352, 0.0551], ["Ga", 0.9986, 0.3337, 0.0546], ["N", 0.0, 0.5, 0.0686], ["N", 0.1667, 0.8333, 0.0686], ["N", 0.0, 0.0, 0.0686], ["N", 0.1667, 0.3333, 0.0686], ["N", 0.3333, 0.6667, 0.0686], ["N", 0.3333, 0.1667, 0.0686], ["N", 0.5, 0.5, 0.0686], ["N", 0.6667, 0.8333, 0.0686], ["N", 0.5, 0.0, 0.0686], ["N", 0.6667, 0.3333, 0.0686], ["N", 0.8333, 0.6667, 0.0686], ["N", 0.8333, 0.1667, 0.0686], ["Ga", 0.0, 0.5, 0.11], ["Ga", 0.1667, 0.8333, 0.11], ["Ga", 0.0, 0.0, 0.11], ["Ga", 0.1667, 0.3333, 0.11], ["Ga", 0.3333, 0.6667, 0.11], ["Ga", 0.3333, 0.1667, 0.11], ["Ga", 0.5, 0.5, 0.11], ["Ga", 0.6667, 0.8333, 0.11], ["Ga", 0.5, 0.0, 0.11], ["Ga", 0.6667, 0.3333, 0.11], ["Ga", 0.8333, 0.6667, 0.11], ["Ga", 0.8333, 0.1667, 0.11], ["N", 0.1667, 0.6667, 0.1236], ["N", 0.3333, 1.0, 0.1236], ["N", 0.1667, 0.1667, 0.1236], ["N", 0.3333, 0.5, 0.1236], ["N", 0.5, 0.8333, 0.1236], ["N", 0.5, 0.3333, 0.1236], ["N", 0.6667, 0.6667, 0.1236], ["N", 0.8333, 1.0, 0.1236], ["N", 0.6667, 0.1667, 0.1236], ["N", 0.8333, 0.5, 0.1236], ["N", 0.0, 0.8333, 0.1236], ["N", 1.0, 0.3333, 0.1236], ["Ga", 0.1667, 0.6667, 0.1651], ["Ga", 0.3333, 1.0, 0.1651], ["Ga", 0.1667, 0.1667, 0.1651], ["Ga", 0.3333, 0.5, 0.1651], ["Ga", 0.5, 0.8333, 0.1651], ["Ga", 0.5, 0.3333, 0.1651], ["Ga", 0.6667, 0.6667, 0.1651], ["Ga", 0.8333, 1.0, 0.1651], ["Ga", 0.6667, 0.1667, 0.1651], ["Ga", 0.8333, 0.5, 0.1651], ["Ga", 0.0, 0.8333, 0.1651], ["Ga", 1.0, 0.3333, 0.1651], ["N", 0.0, 0.5, 0.1786], ["N", 0.1667, 0.8333, 0.1786], ["N", 0.0, 0.0, 0.1786], ["N", 0.1667, 0.3333, 0.1786], ["N", 0.3333, 0.6667, 0.1786], ["N", 0.3333, 0.1667, 0.1786], ["N", 0.5, 0.5, 0.1786], ["N", 0.6667, 0.8333, 0.1786], ["N", 0.5, 0.0, 0.1786], ["N", 0.6667, 0.3333, 0.1786], ["N", 0.8333, 0.6667, 0.1786], ["N", 0.8333, 0.1667, 0.1786], ["Ga", 0.0, 0.5, 0.2201], ["Ga", 0.1667, 0.8333, 0.2201], ["Ga", 0.0, 0.0, 0.2201], ["Ga", 0.1667, 0.3333, 0.2201], ["Ga", 0.3333, 0.6667, 0.2201], ["Ga", 0.3333, 0.1667, 0.2201], ["Ga", 0.5, 0.5, 0.2201], ["Ga", 0.6667, 0.8333, 0.2201], ["Ga", 0.5, 0.0, 0.2201], ["Ga", 0.6667, 0.3333, 0.2201], ["Ga", 0.8333, 0.6667, 0.2201], ["Ga", 0.8333, 0.1667, 0.2201], ["N", 0.1667, 0.6667, 0.2336], ["N", 0.3333, 1.0, 0.2336], ["N", 0.1667, 0.1667, 0.2336], ["N", 0.3333, 0.5, 0.2336], ["N", 0.5, 0.8333, 0.2336], ["N", 0.5, 0.3333, 0.2336], ["N", 0.6667, 0.6667, 0.2336], ["N", 0.8333, 1.0, 0.2336], ["N", 0.6667, 0.1667, 0.2336], ["N", 0.8333, 0.5, 0.2336], ["N", 0.0, 0.8333, 0.2336], ["N", 1.0, 0.3333, 0.2336], ["H", 0.3333, 1.0, 0.2552], ["H", 0.1667, 0.1667, 0.2552], ["H", 0.3333, 0.5, 0.2552], ["H", 0.5, 0.8333, 0.2552], ["H", 0.6667, 0.6667, 0.2552], ["H", 0.6667, 0.1667, 0.2552], ["H", 0.8333, 0.5, 0.2552], ["H", 0.0, 0.8333, 0.2552], ["H", 1.0, 0.3333, 0.2552], ["O", 0.5771, 0.4761, 0.8071], ["O", 0.9836, 0.8077, 0.791], ["Y", 0.9923, 0.8076, 0.6593], ["B", 0.2572, 0.1239, 0.645], ["O", 0.3635, 0.1211, 0.9114], ["B", 0.2419, 0.3206, 0.7165], ["O", 0.9399, 0.8512, 0.8538], ["B", 0.5691, 0.657, 0.6437], ["O", 0.3796, 0.5018, 0.8788], ["O", 0.6315, 0.5154, 0.7149], ["B", 0.5784, 0.353, 0.8094], ["O", 0.8378, 0.6294, 0.6313], ["B", 0.1095, 0.9211, 0.7964], ["Y", 0.7011, 0.7944, 0.7523], ["O", 0.7941, 0.8474, 0.9174], ["N", 0.3464, 0.7322, 0.7051], ["O", 0.3688, 0.1549, 0.629], ["B", 0.9012, 0.7072, 0.7725], ["O", 0.8737, 0.1919, 0.7035], ["O", 0.8989, 0.0494, 0.7877], ["O", 0.7376, 0.5179, 0.9219], ["N", 0.4412, 0.1092, 0.8639], ["O", 0.7764, 0.326, 0.9264], ["N", 0.4502, 0.3327, 0.8828], ["B", 0.0302, 0.1061, 0.7986], ["B", 0.2624, 0.5838, 0.9413], ["B", 0.2921, 0.3864, 0.9503], ["B", 0.8396, 0.3731, 0.7428], ["B", 0.6019, 0.7777, 0.8246], ["B", 0.7026, 0.6236, 0.8061], ["O", 0.4936, 0.5567, 0.7459], ["B", 0.2339, 0.7903, 0.8063], ["B", 0.2789, 0.6826, 0.7324], ["B", 0.7618, 0.5045, 0.6457], ["N", 0.1675, 0.7216, 0.7367], ["B", 0.9016, 0.9037, 0.7028], ["N", 0.6284, 0.9202, 0.8272], ["B", 0.1112, 0.0949, 0.6726], ["B", 0.7951, 0.2394, 0.9431], ["B", 0.7284, 0.4079, 0.939], ["N", 0.1026, 0.0333, 0.6409], ["N", 0.759, 0.9027, 0.8687], ["N", 0.1418, 0.358, 0.635], ["N", 0.6125, 0.8243, 0.7115], ["N", 0.1123, 0.2821, 0.7201], ["B", 0.6637, 0.1896, 0.8042], ["B", 0.3284, 0.9816, 0.9597], ["O", 0.8249, 0.6344, 0.8789], ["O", 0.681, 0.3242, 0.8026], ["N", 0.2598, 0.6317, 0.6345], ["B", 0.8993, 0.9478, 0.8582], ["B", 0.3426, 0.3567, 0.874], ["N", 0.5894, 0.9871, 0.8765], ["B", 0.8566, 0.5991, 0.9044], ["B", 0.0164, 0.236, 0.6444], ["B", 0.0042, 0.2201, 0.6996], ["N", 0.6804, 0.3651, 0.6357], ["O", 0.9833, 0.6315, 0.9134], ["O", 0.3045, 0.2841, 0.9304], ["O", 0.1529, 0.5818, 0.9273], ["B", 0.6457, 0.4586, 0.6897], ["O", 0.9826, 0.0849, 0.8529], ["B", 0.526, 0.0101, 0.6568], ["B", 0.0533, 0.9608, 0.7262], ["O", 0.9764, 0.5529, 0.9614], ["B", 0.6643, 0.9481, 0.8578], ["O", 0.4588, 0.0049, 0.9622], ["O", 0.6963, 0.9946, 0.7616], ["N", 0.9691, 0.4738, 0.7487], ["O", 0.8887, 0.1624, 0.6334], ["B", 0.5872, 0.2711, 0.6569], ["B", 0.5114, 0.0401, 0.8717], ["B", 0.7871, 0.0723, 0.7823], ["O", 0.1698, 0.3305, 0.9649], ["O", 0.4769, 0.9547, 0.632], ["N", 0.3787, 0.3572, 0.7125], ["O", 0.9292, 0.9324, 0.9599], ["N", 0.5342, 0.0786, 0.8168], ["N", 0.4846, 0.6708, 0.8413], ["B", 0.4906, 0.8102, 0.6976], ["O", 0.6756, 0.8017, 0.9609], ["B", 0.4646, 0.1381, 0.8336], ["B", 0.1965, 0.712, 0.6429], ["N", 0.0535, 0.983, 0.6954], ["Y", 0.6734, 0.0736, 0.7158], ["B", 0.0409, 0.5911, 0.9357], ["O", 0.2245, 0.9129, 0.8049], ["B", 0.2005, 0.8633, 0.7281], ["O", 0.1316, 0.6666, 0.7981], ["N", 0.9116, 0.915, 0.734], ["O", 0.5797, 0.698, 0.8925], ["B", 0.6637, 0.7683, 0.6882], ["B", 0.2598, 0.7833, 0.6924], ["B", 0.7139, 0.821, 0.8944], ["O", 0.0093, 0.4839, 0.6326], ["O", 0.761, 0.6349, 0.7783], ["O", 0.0901, 0.2343, 0.8139], ["O", 0.1587, 0.7165, 0.6726], ["N", 0.2697, 0.1807, 0.673], ["N", 0.5351, 0.329, 0.679], ["O", 0.5561, 0.6602, 0.6733], ["O", 0.116, 0.0499, 0.7981], ["O", 0.4359, 0.4498, 0.9642], ["B", 0.5053, 0.9331, 0.8204], ["B", 0.4134, 0.1913, 0.8859], ["O", 0.0326, 0.1778, 0.6725], ["B", 0.3253, 0.1757, 0.934], ["O", 0.3178, 0.1137, 0.96], ["O", 0.2526, 0.5426, 0.8231], ["O", 0.2039, 0.8651, 0.9623], ["N", 0.3687, 0.8054, 0.8189], ["B", 0.1371, 0.488, 0.6352], ["N", 0.3012, 0.6098, 0.7541], ["Y", 0.1212, 0.4773, 0.7829], ["Y", 0.3497, 0.4062, 0.8191], ["O", 0.7807, 0.6354, 0.8308], ["O", 0.7771, 0.1791, 0.7957], ["N", 0.8135, 0.162, 0.9603], ["O", 0.6397, 0.7851, 0.6314], ["O", 0.2765, 0.9093, 0.7035], ["O", 0.3252, 0.6662, 0.9635], ["O", 0.6552, 0.3782, 0.9628], ["O", 0.3102, 0.4983, 0.9302], ["B", 0.1021, 0.1993, 0.8437], ["O", 0.1605, 0.7993, 0.6295], ["O", 0.7176, 0.273, 0.7386], ["O", 0.77, 0.5295, 0.6755], ["Y", 0.513, 0.4976, 0.92], ["O", 0.9367, 0.6739, 0.7475], ["O", 0.4549, 0.2486, 0.8218], ["O", 0.5804, 0.1463, 0.6657], ["B", 0.8506, 0.7071, 0.854], ["B", 0.3922, 0.2822, 0.6868], ["B", 0.5011, 0.4752, 0.7244], ["B", 0.0254, 0.6221, 0.7443], ["B", 0.8016, 0.8662, 0.9475], ["O", 0.2973, 0.4149, 0.7754], ["O", 0.526, 0.93, 0.6803], ["O", 0.6601, 0.7347, 0.8045], ["N", 0.2258, 0.2791, 0.857], ["B", 0.483, 0.6289, 0.8702], ["N", 0.8059, 0.8161, 0.683], ["B", 0.3584, 0.6723, 0.8279], ["O", 0.5132, 0.5286, 0.632], ["O", 0.1512, 0.941, 0.7411], ["B", 0.3628, 0.5273, 0.7575]]}, "structure_after_r2scan": {"lattice_angstrom": [[9.567, 5.524, 0.0], [-9.567, 5.524, 0.0], [0.0, 0.0, 47.206]], "sites_fractional": [["Ga", 0.0004, 0.5002, 0.5933], ["Ga", 0.171, 0.8322, 0.5906], ["Ga", 0.0184, 0.0123, 0.599], ["Ga", 0.1716, 0.3422, 0.5952], ["Ga", 0.3323, 0.6682, 0.5962], ["Ga", 0.3433, 0.171, 0.5913], ["Ga", 0.5051, 0.5069, 0.5946], ["Ga", 0.6696, 0.8322, 0.5939], ["Ga", 0.5018, 0.9994, 0.5941], ["Ga", 0.6718, 0.3392, 0.5961], ["Ga", 0.8361, 0.6662, 0.5917], ["Ga", 0.8444, 0.1703, 0.5954], ["N", 0.167, 0.665, 0.5788], ["N", 0.3378, 0.0006, 0.5793], ["N", 0.1739, 0.1745, 0.5816], ["N", 0.3375, 0.5053, 0.5811], ["N", 0.5009, 0.8326, 0.581], ["N", 0.508, 0.3412, 0.5804], ["N", 0.6724, 0.6685, 0.5794], ["N", 0.8427, 0.0007, 0.5829], ["N", 0.6725, 0.1692, 0.5832], ["N", 0.8361, 0.4999, 0.5798], ["N", 0.0042, 0.8402, 0.5821], ["N", 0.0024, 0.3349, 0.5795], ["Ga", 0.1669, 0.6654, 0.5387], ["Ga", 0.3345, 1.0, 0.5385], ["Ga", 0.1663, 0.1678, 0.5399], ["Ga", 0.3335, 0.5008, 0.54], ["Ga", 0.4991, 0.8322, 0.5398], ["Ga", 0.5021, 0.3358, 0.5394], ["Ga", 0.6667, 0.6666, 0.5389], ["Ga", 0.8353, 0.0001, 0.5407], ["Ga", 0.6681, 0.1675, 0.5405], ["Ga", 0.8338, 0.4993, 0.539], ["Ga", 0.0001, 0.8354, 0.5398], ["Ga", 0.0003, 0.3335, 0.5392], ["N", 0.0, 0.5, 0.5258], ["N", 0.1667, 0.8333, 0.5258], ["N", 0.0, 0.0, 0.5258], ["N", 0.1667, 0.3333, 0.5258], ["N", 0.3333, 0.6667, 0.5258], ["N", 0.3333, 0.1667, 0.5258], ["N", 0.5, 0.5, 0.5258], ["N", 0.6667, 0.8333, 0.5258], ["N", 0.5, 0.0, 0.5258], ["N", 0.6667, 0.3333, 0.5258], ["N", 0.8333, 0.6667, 0.5258], ["N", 0.8333, 0.1667, 0.5258], ["Ga", 0.0, 0.5, 0.4843], ["Ga", 0.1667, 0.8333, 0.4843], ["Ga", 0.0, 0.0, 0.4843], ["Ga", 0.1667, 0.3333, 0.4843], ["Ga", 0.3333, 0.6667, 0.4843], ["Ga", 0.3333, 0.1667, 0.4843], ["Ga", 0.5, 0.5, 0.4843], ["Ga", 0.6667, 0.8333, 0.4843], ["Ga", 0.5, 0.0, 0.4843], ["Ga", 0.6667, 0.3333, 0.4843], ["Ga", 0.8333, 0.6667, 0.4843], ["Ga", 0.8333, 0.1667, 0.4843], ["N", 0.1667, 0.6667, 0.4708], ["N", 0.3333, 1.0, 0.4708], ["N", 0.1667, 0.1667, 0.4708], ["N", 0.3333, 0.5, 0.4708], ["N", 0.5, 0.8333, 0.4708], ["N", 0.5, 0.3333, 0.4708], ["N", 0.6667, 0.6667, 0.4708], ["N", 0.8333, 1.0, 0.4708], ["N", 0.6667, 0.1667, 0.4708], ["N", 0.8333, 0.5, 0.4708], ["N", 0.0, 0.8333, 0.4708], ["N", 1.0, 0.3333, 0.4708], ["Ga", 0.1667, 0.6667, 0.4293], ["Ga", 0.3333, 1.0, 0.4293], ["Ga", 0.1667, 0.1667, 0.4293], ["Ga", 0.3333, 0.5, 0.4293], ["Ga", 0.5, 0.8333, 0.4293], ["Ga", 0.5, 0.3333, 0.4293], ["Ga", 0.6667, 0.6667, 0.4293], ["Ga", 0.8333, 1.0, 0.4293], ["Ga", 0.6667, 0.1667, 0.4293], ["Ga", 0.8333, 0.5, 0.4293], ["Ga", 0.0, 0.8333, 0.4293], ["Ga", 1.0, 0.3333, 0.4293], ["N", 0.0, 0.5, 0.4158], ["N", 0.1667, 0.8333, 0.4158], ["N", 0.0, 0.0, 0.4158], ["N", 0.1667, 0.3333, 0.4158], ["N", 0.3333, 0.6667, 0.4158], ["N", 0.3333, 0.1667, 0.4158], ["N", 0.5, 0.5, 0.4158], ["N", 0.6667, 0.8333, 0.4158], ["N", 0.5, 0.0, 0.4158], ["N", 0.6667, 0.3333, 0.4158], ["N", 0.8333, 0.6667, 0.4158], ["N", 0.8333, 0.1667, 0.4158], ["Ga", 0.0, 0.5, 0.3743], ["Ga", 0.1667, 0.8333, 0.3743], ["Ga", 0.0, 0.0, 0.3743], ["Ga", 0.1667, 0.3333, 0.3743], ["Ga", 0.3333, 0.6667, 0.3743], ["Ga", 0.3333, 0.1667, 0.3743], ["Ga", 0.5, 0.5, 0.3743], ["Ga", 0.6667, 0.8333, 0.3743], ["Ga", 0.5, 0.0, 0.3743], ["Ga", 0.6667, 0.3333, 0.3743], ["Ga", 0.8333, 0.6667, 0.3743], ["Ga", 0.8333, 0.1667, 0.3743], ["N", 0.1667, 0.6667, 0.3607], ["N", 0.3333, 1.0, 0.3607], ["N", 0.1667, 0.1667, 0.3607], ["N", 0.3333, 0.5, 0.3607], ["N", 0.5, 0.8333, 0.3607], ["N", 0.5, 0.3333, 0.3607], ["N", 0.6667, 0.6667, 0.3607], ["N", 0.8333, 1.0, 0.3607], ["N", 0.6667, 0.1667, 0.3607], ["N", 0.8333, 0.5, 0.3607], ["N", 0.0, 0.8333, 0.3607], ["N", 1.0, 0.3333, 0.3607], ["H", 0.3333, 1.0, 0.3391], ["H", 0.1667, 0.1667, 0.3391], ["H", 0.3333, 0.5, 0.3391], ["H", 0.5, 0.8333, 0.3391], ["H", 0.6667, 0.6667, 0.3391], ["H", 0.6667, 0.1667, 0.3391], ["H", 0.8333, 0.5, 0.3391], ["H", 0.0, 0.8333, 0.3391], ["H", 1.0, 0.3333, 0.3391], ["Ga", 0.9996, 0.5029, 0.9983], ["Ga", 0.1659, 0.8303, 0.0002], ["Ga", 0.9878, 0.9925, 0.9975], ["Ga", 0.1626, 0.333, 0.0019], ["Ga", 0.332, 0.665, 0.0008], ["Ga", 0.3269, 0.1616, 0.0018], ["Ga", 0.4895, 0.4937, 0.0011], ["Ga", 0.6656, 0.8317, 0.9989], ["Ga", 0.4984, 0.9992, 1.0], ["Ga", 0.6614, 0.3315, 1.0], ["Ga", 0.8302, 0.6626, 0.0062], ["Ga", 0.8303, 0.165, 0.9983], ["N", 0.1642, 0.6651, 0.0137], ["N", 0.3303, 0.9982, 0.015], ["N", 0.1575, 0.1584, 0.0125], ["N", 0.3299, 0.4997, 0.0156], ["N", 0.5009, 0.8334, 0.013], ["N", 0.4943, 0.3283, 0.0138], ["N", 0.6613, 0.6609, 0.0134], ["N", 0.8291, 0.9988, 0.0136], ["N", 0.6636, 0.1669, 0.0131], ["N", 0.8305, 0.4959, 0.0139], ["N", 0.9981, 0.8311, 0.013], ["N", 0.9951, 0.3348, 0.0129], ["Ga", 0.1663, 0.6661, 0.0548], ["Ga", 0.3336, 0.9999, 0.0555], ["Ga", 0.1649, 0.1651, 0.0546], ["Ga", 0.3328, 0.5004, 0.0558], ["Ga", 0.5004, 0.8337, 0.0545], ["Ga", 0.4994, 0.3325, 0.0551], ["Ga", 0.6645, 0.6663, 0.0554], ["Ga", 0.833, 0.0004, 0.0545], ["Ga", 0.6664, 0.1663, 0.0545], ["Ga", 0.8335, 0.4979, 0.0555], ["Ga", 0.0018, 0.8352, 0.0552], ["Ga", 0.9987, 0.3336, 0.0544], ["N", 0.0, 0.5, 0.0686], ["N", 0.1667, 0.8333, 0.0686], ["N", 0.0, 0.0, 0.0686], ["N", 0.1667, 0.3333, 0.0686], ["N", 0.3333, 0.6667, 0.0686], ["N", 0.3333, 0.1667, 0.0686], ["N", 0.5, 0.5, 0.0686], ["N", 0.6667, 0.8333, 0.0686], ["N", 0.5, 0.0, 0.0686], ["N", 0.6667, 0.3333, 0.0686], ["N", 0.8333, 0.6667, 0.0686], ["N", 0.8333, 0.1667, 0.0686], ["Ga", 0.0, 0.5, 0.11], ["Ga", 0.1667, 0.8333, 0.11], ["Ga", 0.0, 0.0, 0.11], ["Ga", 0.1667, 0.3333, 0.11], ["Ga", 0.3333, 0.6667, 0.11], ["Ga", 0.3333, 0.1667, 0.11], ["Ga", 0.5, 0.5, 0.11], ["Ga", 0.6667, 0.8333, 0.11], ["Ga", 0.5, 0.0, 0.11], ["Ga", 0.6667, 0.3333, 0.11], ["Ga", 0.8333, 0.6667, 0.11], ["Ga", 0.8333, 0.1667, 0.11], ["N", 0.1667, 0.6667, 0.1236], ["N", 0.3333, 1.0, 0.1236], ["N", 0.1667, 0.1667, 0.1236], ["N", 0.3333, 0.5, 0.1236], ["N", 0.5, 0.8333, 0.1236], ["N", 0.5, 0.3333, 0.1236], ["N", 0.6667, 0.6667, 0.1236], ["N", 0.8333, 1.0, 0.1236], ["N", 0.6667, 0.1667, 0.1236], ["N", 0.8333, 0.5, 0.1236], ["N", 0.0, 0.8333, 0.1236], ["N", 1.0, 0.3333, 0.1236], ["Ga", 0.1667, 0.6667, 0.1651], ["Ga", 0.3333, 1.0, 0.1651], ["Ga", 0.1667, 0.1667, 0.1651], ["Ga", 0.3333, 0.5, 0.1651], ["Ga", 0.5, 0.8333, 0.1651], ["Ga", 0.5, 0.3333, 0.1651], ["Ga", 0.6667, 0.6667, 0.1651], ["Ga", 0.8333, 1.0, 0.1651], ["Ga", 0.6667, 0.1667, 0.1651], ["Ga", 0.8333, 0.5, 0.1651], ["Ga", 0.0, 0.8333, 0.1651], ["Ga", 1.0, 0.3333, 0.1651], ["N", 0.0, 0.5, 0.1786], ["N", 0.1667, 0.8333, 0.1786], ["N", 0.0, 0.0, 0.1786], ["N", 0.1667, 0.3333, 0.1786], ["N", 0.3333, 0.6667, 0.1786], ["N", 0.3333, 0.1667, 0.1786], ["N", 0.5, 0.5, 0.1786], ["N", 0.6667, 0.8333, 0.1786], ["N", 0.5, 0.0, 0.1786], ["N", 0.6667, 0.3333, 0.1786], ["N", 0.8333, 0.6667, 0.1786], ["N", 0.8333, 0.1667, 0.1786], ["Ga", 0.0, 0.5, 0.2201], ["Ga", 0.1667, 0.8333, 0.2201], ["Ga", 0.0, 0.0, 0.2201], ["Ga", 0.1667, 0.3333, 0.2201], ["Ga", 0.3333, 0.6667, 0.2201], ["Ga", 0.3333, 0.1667, 0.2201], ["Ga", 0.5, 0.5, 0.2201], ["Ga", 0.6667, 0.8333, 0.2201], ["Ga", 0.5, 0.0, 0.2201], ["Ga", 0.6667, 0.3333, 0.2201], ["Ga", 0.8333, 0.6667, 0.2201], ["Ga", 0.8333, 0.1667, 0.2201], ["N", 0.1667, 0.6667, 0.2336], ["N", 0.3333, 1.0, 0.2336], ["N", 0.1667, 0.1667, 0.2336], ["N", 0.3333, 0.5, 0.2336], ["N", 0.5, 0.8333, 0.2336], ["N", 0.5, 0.3333, 0.2336], ["N", 0.6667, 0.6667, 0.2336], ["N", 0.8333, 1.0, 0.2336], ["N", 0.6667, 0.1667, 0.2336], ["N", 0.8333, 0.5, 0.2336], ["N", 0.0, 0.8333, 0.2336], ["N", 1.0, 0.3333, 0.2336], ["H", 0.3333, 1.0, 0.2552], ["H", 0.1667, 0.1667, 0.2552], ["H", 0.3333, 0.5, 0.2552], ["H", 0.5, 0.8333, 0.2552], ["H", 0.6667, 0.6667, 0.2552], ["H", 0.6667, 0.1667, 0.2552], ["H", 0.8333, 0.5, 0.2552], ["H", 0.0, 0.8333, 0.2552], ["H", 1.0, 0.3333, 0.2552], ["O", 0.596, 0.5106, 0.8111], ["O", 0.0006, 0.8412, 0.7917], ["Y", 0.9981, 0.8191, 0.6602], ["B", 0.2634, 0.136, 0.6455], ["O", 0.3687, 0.1278, 0.9121], ["B", 0.2483, 0.3358, 0.7174], ["O", 0.9563, 0.8821, 0.8585], ["B", 0.5751, 0.6728, 0.6445], ["O", 0.399, 0.5187, 0.8755], ["O", 0.6385, 0.5313, 0.7153], ["B", 0.5972, 0.3872, 0.8128], ["O", 0.8432, 0.6429, 0.6312], ["B", 0.1263, 0.954, 0.7972], ["Y", 0.714, 0.8215, 0.7532], ["O", 0.8049, 0.8656, 0.9178], ["N", 0.3586, 0.7554, 0.7066], ["O", 0.3743, 0.1677, 0.6292], ["B", 0.917, 0.736, 0.7741], ["O", 0.8824, 0.2161, 0.7022], ["O", 0.9184, 0.0872, 0.7875], ["O", 0.7484, 0.5223, 0.9218], ["N", 0.4416, 0.1239, 0.8641], ["O", 0.7856, 0.3288, 0.9261], ["N", 0.4594, 0.3449, 0.8849], ["B", 0.047, 0.1397, 0.7992], ["B", 0.2722, 0.589, 0.9408], ["B", 0.3014, 0.3947, 0.9499], ["B", 0.8553, 0.3989, 0.7447], ["B", 0.6231, 0.8129, 0.8261], ["B", 0.7229, 0.6575, 0.8085], ["O", 0.5019, 0.5756, 0.7462], ["B", 0.2513, 0.8238, 0.8079], ["B", 0.2911, 0.7062, 0.7338], ["B", 0.7659, 0.5185, 0.6458], ["N", 0.181, 0.7464, 0.7385], ["B", 0.9118, 0.9187, 0.7038], ["N", 0.6469, 0.9541, 0.828], ["B", 0.1187, 0.1082, 0.6736], ["B", 0.8015, 0.2402, 0.9427], ["B", 0.7378, 0.4113, 0.9387], ["N", 0.1082, 0.0429, 0.6412], ["N", 0.768, 0.9274, 0.8701], ["N", 0.1438, 0.366, 0.6348], ["N", 0.625, 0.8468, 0.7122], ["N", 0.1171, 0.2905, 0.7203], ["B", 0.681, 0.2234, 0.8059], ["B", 0.3292, 0.9825, 0.9597], ["O", 0.8405, 0.6574, 0.8809], ["O", 0.7003, 0.3593, 0.8058], ["N", 0.2617, 0.6405, 0.6347], ["B", 0.91, 0.9758, 0.8605], ["B", 0.3542, 0.3687, 0.8747], ["N", 0.592, 0.0051, 0.8768], ["B", 0.8685, 0.6113, 0.9053], ["B", 0.0198, 0.243, 0.6446], ["B", 0.0107, 0.2355, 0.6996], ["N", 0.683, 0.3796, 0.6356], ["O", 0.9951, 0.6409, 0.914], ["O", 0.3097, 0.2891, 0.9315], ["O", 0.1604, 0.5853, 0.9276], ["B", 0.6517, 0.474, 0.6901], ["O", 0.9876, 0.111, 0.8528], ["B", 0.5318, 0.0249, 0.6571], ["B", 0.0644, 0.9811, 0.7273], ["O", 0.9799, 0.5521, 0.9613], ["B", 0.6753, 0.9748, 0.8589], ["O", 0.4598, 0.0066, 0.9621], ["O", 0.7114, 0.0249, 0.7624], ["N", 0.9853, 0.4992, 0.7508], ["O", 0.8936, 0.1659, 0.6332], ["B", 0.5913, 0.2866, 0.6571], ["B", 0.51, 0.0539, 0.8727], ["B", 0.8026, 0.105, 0.7829], ["O", 0.179, 0.3476, 0.9644], ["O", 0.4807, 0.9659, 0.6325], ["N", 0.3859, 0.3753, 0.7127], ["O", 0.9386, 0.9426, 0.9602], ["N", 0.5511, 0.1111, 0.8179], ["N", 0.5032, 0.7069, 0.8422], ["B", 0.5016, 0.8312, 0.6987], ["O", 0.6842, 0.8083, 0.961], ["B", 0.4763, 0.1646, 0.8344], ["B", 0.2045, 0.7257, 0.6435], ["N", 0.0629, 0.996, 0.6962], ["Y", 0.6854, 0.0974, 0.7162], ["B", 0.0483, 0.5947, 0.9359], ["O", 0.242, 0.9467, 0.8058], ["B", 0.2124, 0.8863, 0.7295], ["O", 0.1479, 0.6994, 0.8001], ["N", 0.9217, 0.9343, 0.7349], ["O", 0.5924, 0.7144, 0.8928], ["B", 0.6734, 0.7863, 0.6892], ["B", 0.2741, 0.8072, 0.6935], ["B", 0.7233, 0.8413, 0.8952], ["O", 0.0119, 0.4917, 0.6328], ["O", 0.7774, 0.6622, 0.7807], ["O", 0.1055, 0.2656, 0.8154], ["O", 0.1751, 0.7402, 0.6732], ["N", 0.2761, 0.1958, 0.6732], ["N", 0.5406, 0.3449, 0.6793], ["O", 0.5646, 0.6799, 0.6741], ["O", 0.1325, 0.083, 0.7986], ["O", 0.4455, 0.4611, 0.9637], ["B", 0.5237, 0.9663, 0.8214], ["B", 0.419, 0.2023, 0.8871], ["O", 0.0382, 0.1887, 0.6729], ["B", 0.3297, 0.1805, 0.9348], ["O", 0.3176, 0.1141, 0.9605], ["O", 0.2682, 0.576, 0.826], ["O", 0.2051, 0.8652, 0.9621], ["N", 0.3864, 0.8388, 0.8198], ["B", 0.1402, 0.4965, 0.6358], ["N", 0.3118, 0.6315, 0.7554], ["Y", 0.1362, 0.5085, 0.7863], ["Y", 0.3648, 0.4394, 0.8221], ["O", 0.8057, 0.6727, 0.8328], ["O", 0.7923, 0.2118, 0.7964], ["N", 0.8184, 0.1602, 0.9596], ["O", 0.6481, 0.7993, 0.6316], ["O", 0.2876, 0.9311, 0.7048], ["O", 0.3374, 0.6718, 0.9629], ["O", 0.6615, 0.3799, 0.9621], ["O", 0.3215, 0.5062, 0.9287], ["B", 0.1128, 0.2215, 0.8446], ["O", 0.1621, 0.806, 0.6294], ["O", 0.7348, 0.2981, 0.7394], ["O", 0.7754, 0.5445, 0.6755], ["Y", 0.526, 0.5117, 0.9198], ["O", 0.9505, 0.6982, 0.7495], ["O", 0.4716, 0.2803, 0.8239], ["O", 0.5852, 0.1617, 0.6654], ["B", 0.8699, 0.7383, 0.8568], ["B", 0.3978, 0.2977, 0.6873], ["B", 0.5082, 0.4927, 0.7248], ["B", 0.0404, 0.6474, 0.7466], ["B", 0.8109, 0.8777, 0.9478], ["O", 0.3143, 0.4447, 0.7786], ["O", 0.5371, 0.9481, 0.6805], ["O", 0.6821, 0.7686, 0.8065], ["N", 0.2371, 0.2902, 0.8582], ["B", 0.4996, 0.6515, 0.8697], ["N", 0.8149, 0.8316, 0.6839], ["B", 0.3756, 0.7066, 0.8295], ["O", 0.5156, 0.544, 0.6326], ["O", 0.1642, 0.9657, 0.7425], ["B", 0.3757, 0.551, 0.7591]]}, "definitions": "The barrier for holes is the channel's valence edge less the insulator's, and that for electrons is the insulator's conduction edge less the channel's. By our own rule, the glass's valence edge passes over one filled level for every 20 anions, which in oxides usually puts it 0.2 to 0.7 eV under the highest, and with nitrogen can put it further. Its conduction edge passes over up to as many empty levels that are spread over fewer than ten atoms.", "run_times": ["r²SCAN and HSE06 on the channel's crystal (4 atoms): 11 s on 16 vCPUs (Intel Xeon).", "melt, quench and vibrations of the glass with PET-MAD, 6 runs (136 atoms): 2,813 to 3,064 s each on 4 vCPUs (AMD EPYC).", "r²SCAN relaxation of the glass in the DFT code, 6 runs (136 atoms): 104 to 662 s each on 16 vCPUs (AMD EPYC, Intel Xeon).", "levels of the glass in the DFT code, once with HSE06 and twice with dielectric-dependent PBE0, 6 runs (136 atoms): 250 to 452 s each on 16 vCPUs (AMD EPYC, Intel Xeon).", "melt and quench of the insulator on the channel with PET-MAD, 10 runs (314 atoms): 1,206 to 2,616 s each on 16 vCPUs (AMD EPYC, Intel Xeon).", "r²SCAN relaxation of the stack in the DFT code, 10 runs (404 atoms): 323 to 1,519 s each on 16 vCPUs (AMD EPYC, Intel Xeon)."]}